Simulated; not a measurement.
{"formula": "C4H7ClN2Na2O4S", "space_group": "Imma", "property": "relaxed structure and formation energy", "method": {"name": "r²SCAN+rVV10", "program": "dft", "known_error": "On molecular and organic crystals with hydrogen in our tests, none with a Hubbard U, it put 14 formation energies 0.1 eV per atom below their measured enthalpies, and made volumes 5% too small, on average. Its competing phases and elements may have used any of our builds. Put on one zero, their energies agreed within 0.13 meV per atom in nine of ten, but about one magnetic run in fifty ended in another state."}, "notes": ["The hull is built from a list of measured and predicted phases of these elements, in the same method. Most of those were relaxed by a learned potential and then loosely by DFT, which in a few left the potential's cell as it was.", "The formation energy leaves out zero-point energy, which matters with so much hydrogen, and in our tests those of compounds rich in N–H bonds lay 0.06 to 0.19 eV per atom below their measured enthalpies.", "An organic compound can lie far above the hull and still keep, since its bonds change only over high barriers.", "The groups are judged by their atoms' distances, and leave out bonds to metals.", "A label such as C1 counts that element's sites, in the structure's order.", "Our list of phases has no other structure of this formula, so none was compared.", "The gap in r²SCAN+rVV10 is typically 20 to 30% too narrow, by our tests."], "structure": {"cell": {"a": 6.419, "b": 16.696, "c": 8.745}, "sites": [["Na", "8g", 0.25, 0.0061, 0.25], ["C", "4e", 0, 0.25, 0.0371], ["C", "4e", 0, 0.25, 0.3585], ["C", "8h", 0, 0.1773, 0.279], ["O", "8h", 0, 0.0812, 0.6475], ["O", "8h", 0, 0.1078, 0.3363], ["N", "8h", 0, 0.1816, 0.1198], ["H", "4e", 0, 0.25, 0.4821], ["H", "8h", 0, 0.0964, 0.539], ["H", "8h", 0, 0.1307, 0.7064], ["H", "8h", 0, 0.1284, 0.0616], ["S", "4e", 0, 0.25, 0.8459], ["Cl", "4a", 0, 0, 0]], "relaxed_in": "r²SCAN+rVV10", "before_relaxation": {"source": "a measured one from the Crystallography Open Database", "space_group": "Imma", "cell": {"a": 6.594, "b": 16.815, "c": 8.859}, "sites": [["Na", "8g", 0.25, 0.0057, 0.25], ["C", "4e", 0, 0.25, 0.0398], ["C", "4e", 0, 0.25, 0.3564], ["C", "8h", 0, 0.1779, 0.2789], ["O", "8h", 0, 0.0816, 0.6483], ["O", "8h", 0, 0.1087, 0.3346], ["N", "8h", 0, 0.1822, 0.121], ["H", "4e", 0, 0.25, 0.4613], ["H", "8h", 0, 0.0967, 0.5522], ["H", "8h", 0, 0.1268, 0.6962], ["H", "8h", 0, 0.1381, 0.072], ["S", "4e", 0, 0.25, 0.8514], ["Cl", "4a", 0, 0, 0]]}}, "values": {"formation_energy_eV_per_atom": -0.873, "energy_above_hull_meV_per_atom": 73, "cohesive_energy_eV_per_atom": 4.44, "band_gap_eV": 3.14, "gap_is_direct": true, "least_direct_gap_eV": 3.14, "density_g_per_cm3": 1.85, "volume_Å3_per_atom": 11.16, "magnetic_order": "none", "covalent_groups_of_non_metals_per_formula_unit": {"C4H3N2O2S": 1, "H2O": 2}, "dimensions_of_bonding": 3, "is_polar": false, "nearest_neighbours_Å": {"O–H": 0.97, "N–H": 1.02, "C–H": 1.08, "C–O": 1.26, "C–N": 1.35, "C–S": 1.67, "H–Cl": 2.21, "Na–O": 2.35}, "neighbours": {"Na": "4 O (2 at 2.35 and 2 at 2.46 Å) and 2 Cl at 2.71 Å [NaO₄Cl₂ octahedron, angles 82 to 103°]", "C1": "2 N at 1.35 Å (115° apart) and 1 S at 1.67 Å", "C2": "1 H at 1.08 Å and 2 C at 1.40 Å (C–C–C 120°)", "C3": "1 O at 1.26 Å, 1 N at 1.39 Å and 1 C at 1.40 Å", "O1": "2 H at 0.97 and 0.98 Å (107° apart) and 2 Na at 2.35 Å (Na–O–Na 86°)", "O2": "1 C at 1.26 Å and 2 Na at 2.46 Å", "N": "1 H at 1.02 Å and 2 C at 1.35 and 1.39 Å (C–N–C 125°)", "H1": "1 C at 1.08 Å", "H2": "1 O at 0.98 Å, facing 1 O at 1.78 Å (O–H···O 171°)", "H3": "1 O at 0.97 Å, facing 1 S at 2.34 Å (O–H···S 180°)", "H4": "1 N at 1.02 Å, facing 1 Cl at 2.21 Å (N–H···Cl 164°)", "S": "1 C at 1.67 Å", "Cl": "2 H at 2.21 Å (bonded to other atoms) and 4 Na at 2.71 Å"}, "shortest_distances_of_other_pairs_Å": {"Na–Na": 3.21}, "lowest_mixture_of_other_formulas": [{"formula": "NH4CH2O2N", "space_group": "Ibam", "share_of_atoms": 0.262, "formation_energy_eV_per_atom": -0.731, "structure_is_from": "the Materials Project"}, {"formula": "Na2SO4", "space_group": "Fddd", "share_of_atoms": 0.25, "formation_energy_eV_per_atom": -2.009, "structure_is_from": "the Materials Project"}, {"formula": "C", "share_of_atoms": 0.167}, {"formula": "NH4Cl", "space_group": "P-43m", "share_of_atoms": 0.143, "formation_energy_eV_per_atom": -0.706, "structure_is_from": "the Materials Project"}, {"formula": "(NH4)2S", "space_group": "Fm-3m", "share_of_atoms": 0.131, "formation_energy_eV_per_atom": -0.377, "structure_is_from": "OQMD"}, {"formula": "NaCl", "space_group": "Fm-3m", "share_of_atoms": 0.048, "formation_energy_eV_per_atom": -2.147, "structure_is_from": "the Materials Project"}], "energy_above_that_mixture_meV_per_atom": 73}, "measured": ["Measured at 290 K: a = 6.594 Å, b = 16.815 Å and c = 8.859 Å (Li et al., Acta Crystallographica E, 2010; COD 2228402). The relaxed volume is 4.6% smaller. In the measured cell, the relaxed fractional coordinates put every atom but H within 0.05 Å of its measured place, and every H within 0.19 Å. A measured place of H is often rough, above all where it was found with X-rays, which hardly see H and put it too near the atom that it is bonded to.", "Measured: volume 11.69 Å³/atom (290 K, diffraction)."], "notes_on_the_results": {"notes": ["DFT reaches this structure both by itself and after a learned potential has taken the relaxation's first steps. No distortion of lower symmetry was looked for, except any that an order of spins or orbitals brings, so the crystal may be unstable against one.", "Through its 4 O and 2 Cl, Na shares faces with 2 Na, and corners with 4 Na (Na–Cl–Na 108 to 180°). That count leaves out C, N and S.", "The formation energy is relative to bcc Na, graphite, O₂ molecules, N₂ molecules, H₂ molecules, orthorhombic S₈ and Cl₂ molecules.", "The relaxed crystal is itself among the listed phases, and the Materials Project or the COD lists a sample in its space group.", "No moments survive from a start with parallel spins.", "The band gap is direct, at the zone-boundary point k = (0, 1, 0). Here k is in the reciprocal axes of the conventional cell."]}, "run_times": {"relaxation_and_ground_state": ["The learned potential PET-MAD, first guess at the structure, which DFT may not use (42 atoms): 16 s on 4 vCPUs (Intel Xeon).", "r²SCAN+rVV10 single point, 3 runs (42 atoms): from 9 s (96 k-points) to 13 s (24 k-points, spin-polarised) on 16 vCPUs (AMD EPYC), summing to 33 s.", "r²SCAN+rVV10 relaxation, 2 runs (42 atoms): 16 s (24 k-points, 7 steps) and 17 s (16 k-points, 8 steps) on 16 vCPUs (AMD EPYC).", "r²SCAN+rVV10 single point with band energies, 2 runs (42 atoms, 24 k-points): 8 s (bands at 4 k-points) and 11 s (bands at 46 k-points) on 16 vCPUs (AMD EPYC).", "Together these used 24 vCPU-minutes."]}}